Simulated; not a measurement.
{"formula": "RbTbSeS", "space_group": "R3m", "property": "band gap", "method": {"name": "HSE06, without phonons or spin–orbit coupling", "program": "our DFT code", "known_error": "In our tests on six semiconductors with 4f electrons in the core, HSE06's gap was narrower than the measured one, mostly an edge of absorption, by 0.35 eV on average and by up to 0.6."}, "notes": ["Real 4f levels can lie within the gap, and absorb light below it.", "Coordinates of k are in the reciprocal axes of the conventional cell.", "The remaining notes are on the crystal's structure and ground state.", "Tb is calculated as trivalent, with its 4f electrons held in the core, so their moment and levels are left out. Its PAW file is pslibrary's, regenerated with an added f projector that was set by agreement with VASP."], "structure": {"cell": {"a": 4.129, "c": 23.288}, "sites": [["Rb", "3a", 0, 0, 0], ["Tb", "3a", 0, 0, 0.4947], ["Se", "3a", 0, 0, 0.2305], ["S", "3a", 0, 0, 0.7662]], "relaxed_in": "r²SCAN+rVV10", "starting_structure": "a calculated one from the Open Quantum Materials Database"}, "values": {"band_gap_eV": 2.82, "gap_type": "indirect", "valence_top_at": "Γ", "conduction_bottom_at": "zone-boundary point k = (0, 0.5, 1)", "least_direct_gap_eV": 3.57, "least_direct_gap_at": "zone-boundary point k = (0, 0.5, 1)"}, "ground_state": {"method": "r²SCAN+rVV10", "program": "our DFT code", "energy_above_hull_meV_per_atom": 5, "band_gap_eV": 2.3, "magnetic_order_without_4f_moments": "none"}, "run_times": {"this_property": ["Our DFT code, HSE06 single point with band energies (4 atoms, 100 k-points, bands at 2 k-points): 21 s on 16 vCPUs (Intel Xeon)."]}}